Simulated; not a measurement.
{"formula": "In2AlAs3", "space_group": "I-4m2", "property": "surface energy and band edges", "of": {"face": "(1 0 1)", "terminations": ["As, with In at 0.36 Å and As at 1.44 Å beneath it as cut", "In, with As at 0.36 Å and Al at 1.38 Å beneath it as cut"]}, "method": {"name": "r²SCAN+rVV10 on a slab", "program": "dft"}, "notes": ["The cut breaks 5.2 In–As (2.61 to 2.62 Å) and 2.6 Al–As (2.48 Å) bonds per nm², for the two new faces together.", "The slab's two sides differ, so its energy and stress are their means, and any pair of numbers is in the order of the terminations.", "The slab is bare and stoichiometric. A learned potential (PET-OMat) chose its cut."], "caution": "Some of these results are doubtful; see the notes after them.", "structure": {"cell": {"a": 4.196, "c": 17.837}, "sites": [["In", "4e", 0, 0, 0.3374], ["Al", "2a", 0, 0, 0], ["As", "2c", 0, 0.5, 0.25], ["As", "4f", 0, 0.5, 0.5742]], "relaxed_in": "r²SCAN+rVV10", "starting_structure": "a calculated one, made by putting other elements into a structure from the Materials Project or the Crystallography Open Database and relaxing it with the learned potential PET-OMat", "slab": {"atoms": 36, "thickness_A": 24.5, "surface_cell": {"a": 4.2, "b": 9.4, "gamma": 102.9}}}, "values": {"mean_surface_energy_J_per_m2": null, "ionisation_energy_eV": null, "electron_affinity_eV": null}, "ground_state": {"method": "r²SCAN+rVV10", "program": "dft", "energy_above_hull_meV_per_atom": 13, "magnetic_order": "none"}, "notes_on_the_results": {"notes": ["As cut, the slab seems to have an electric field inside, from a polar cut or from charge that passes between its sides, and it wasn't relaxed. Another termination of this face needn't have one. Such a field tilts a slab's levels, and makes its energy depend on its thickness. So its figures are unreliable, and none is given as a value.", "The remaining notes are on the crystal's structure and ground state.", "At its size, the gap in r²SCAN+rVV10 is typically 20 to 40% too narrow, by our tests, and can be under half the real one."], "on_the_method": {"known_error": "None applies, since it gives no value."}}, "run_times": {"this_property": ["The learned potential PET-OMat, first guess at the structure, which DFT may not use (6 atoms): 8 s on 4 vCPUs (AMD EPYC).", "The learned potential PET-OMat, screening and relaxations of candidate slabs, 4 runs (at most 128 atoms): from 30 s (1 face) to 3.0 min (13 faces) on 16 vCPUs, summing to 5.3 min.", "r²SCAN+rVV10 relaxation in a fixed cell, 6 runs (cell with vacuum): from 21 s (24 atoms, 16 k-points, 4 steps) to 80 s (48 atoms, 12 k-points, 5 steps) on 16 vCPUs (AMD EPYC), summing to 4.5 min.", "r²SCAN+rVV10 single point, 15 runs: from 9 s (6 atoms, 255 k-points) to 2.4 min (36 atoms, 78 k-points, cell with vacuum) on 16 vCPUs (AMD EPYC), summing to 13 min.", "r²SCAN+rVV10 single point, 6 runs: from 22 s (6 atoms, 189 k-points) to 2.1 min (6 atoms, 1,248 k-points) on 4 vCPUs (AMD EPYC), summing to 4.5 min.", "r²SCAN+rVV10 single point with band energies, 3 runs (cell with vacuum): from 81 s (36 atoms, 25 k-points, bands at 38 k-points) to 1.9 min (48 atoms, 14 k-points, bands at 21 k-points) on 16 vCPUs (AMD EPYC), summing to 4.7 min.", "r²SCAN+rVV10 single point with band energies (6 atoms, 147 k-points, bands at 1 k-point): 8 s on 4 vCPUs (AMD EPYC).", "HSE06 single point (6 atoms, 147 k-points): 13 s on 16 vCPUs (AMD EPYC).", "HSE06 single point, 3 runs (cell with vacuum): from 41 s (24 atoms, 9 k-points) to 1.7 min (30 atoms, 6 k-points) on 16 vCPUs (AMD EPYC), summing to 3.7 min.", "Together these used 8.7 vCPU-hours.", "These runs were for 5 cuts of its faces together."]}}